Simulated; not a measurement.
{"formula": "LiMgGe", "space_group": "Pmmn", "property": "Bader charges", "method": {"name": "r²SCAN, with Bader's analysis of the density", "program": "our DFT code", "known_error": "In our tests on over 100 crystals, our DFT code's and VASP's mean charges of an element differed by 0.01 e in the median, and by about 0.3 e at most, in perchlorates, where our DFT code's match a calculation with all the electrons."}, "notes": ["A Bader charge is not an oxidation state: in a salt it's usually smaller, and in an alloy it also counts how the atoms share the space.", "Our own script averages the atoms' charges, and gives any maximum of the density on a bond between two like atoms of a non-metal or metalloid to those atoms.", "Electrons between the atoms, as in an electride, count as an atom's unless the density has a maximum there."], "caution": "The crystal's structure or ground state is in some doubt; see the notes after the results.", "structure": {"origin_choice": 2, "cell": {"a": 3.239, "b": 4.288, "c": 7.502}, "sites": [["Li", "2a", 0.25, 0.25, 0.0298], ["Mg", "2b", 0.25, 0.75, 0.6223], ["Ge", "2b", 0.25, 0.75, 0.2534]], "relaxed_in": "r²SCAN", "starting_structure": "a calculated one from the Alexandria database"}, "values": {"mean_charges_e": {"Li": 0.85, "Mg": 1.55, "Ge": -2.4}, "mean_basin_volumes_Å3": {"Li": 3.7, "Mg": 6.9, "Ge": 41.5}}, "ground_state": {"method": "r²SCAN", "program": "our DFT code", "energy_above_hull_meV_per_atom": 29, "magnetic_order": "none"}, "notes_on_the_results": {"notes": ["The remaining notes are on the crystal's structure and ground state.", "Learned potentials relaxed some other structures of this formula and put them higher, and DFT didn't calculate them, so one may still be lower."]}, "run_times": {"this_property": ["Our DFT code, r²SCAN single point with Bader charges (6 atoms, 880 k-points): 7 s on 4 vCPUs (AMD EPYC)."]}}